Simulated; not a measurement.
{"formula": "Sc4CuGaO", "space_group": "Cmcm", "property": "relaxed structure and formation energy", "method": {"name": "r²SCAN", "program": "dft", "known_error": "On alloys and other crystals with few anions or none in our tests, it missed measured formation enthalpies by 0.05 eV per atom and volumes by 1.5% on average. Its competing phases and elements may have used any of our builds. Put on one zero, their energies agreed within 0.13 meV per atom in nine of ten, but about one magnetic run in fifty ended in another state."}, "notes": ["A learned potential took the relaxation's first steps, and DFT finished it. No distortion of lower symmetry was looked for, except any that an order of spins or orbitals brings, so the crystal may be unstable against one.", "The hull is built from a list of measured and predicted phases of these elements, in the same method. Most of those were relaxed by a learned potential and then loosely by DFT, which in a few left the potential's cell as it was.", "In our tests the cohesive energies of 22 transition metals missed by 0.4 eV per atom on average, and a compound carries its elements' errors in proportion.", "A label such as Sc1 counts that element's sites, in the structure's order.", "Our list of phases has no other structure of this formula, so none was compared.", "r²SCAN binds monovalent Cu in oxides too weakly against divalent Cu and the metal, by about 0.1 eV for each Cu atom in our test against measurement. So it makes Cu₂O unstable against CuO and Cu, though the real one is stable.", "r²SCAN puts Cu's and Ag's filled d levels too high, so such a compound's gap is typically 0.6 to 1.1 eV too narrow, and can close."], "caution": "Some of these results are doubtful; see the notes after them.", "structure": {"cell": {"a": 6.096, "b": 13.363, "c": 6.093}, "sites": [["Sc", "4c", 0, 0.0649, 0.25], ["Sc", "4c", 0, 0.4216, 0.25], ["Sc", "8d", 0.25, 0.25, 0], ["Cu", "4c", 0, 0.876, 0.25], ["Ga", "4c", 0, 0.6212, 0.25], ["O", "4c", 0, 0.2513, 0.25]], "relaxed_in": "r²SCAN", "before_relaxation": {"source": "a calculated one from the Alexandria database", "space_group": "Cmcm", "cell": {"a": 6.112, "b": 13.528, "c": 6.111}, "sites": [["Sc", "4c", 0, 0.0661, 0.25], ["Sc", "4c", 0, 0.4216, 0.25], ["Sc", "8d", 0.25, 0.25, 0], ["Cu", "4c", 0, 0.877, 0.25], ["Ga", "4c", 0, 0.6203, 0.25], ["O", "4c", 0, 0.2511, 0.25]]}}, "values": {"formation_energy_eV_per_atom": -1.169, "energy_above_hull_meV_per_atom": 94, "cohesive_energy_eV_per_atom": 4.84, "band_gap_eV": 0.0, "states_at_fermi_level_per_eV_per_atom": 0.08, "unenhanced_sommerfeld_coefficient_mJ_per_K2_per_mol_of_atoms": 0.19, "density_g_per_cm3": 4.4, "volume_Å3_per_atom": 17.73, "magnetic_order": "none", "dimensions_of_bonding": 3, "is_polar": false, "nearest_neighbours_Å": {"Sc–O": 2.15, "Sc–Cu": 2.52, "Sc–Ga": 2.67}, "neighbours": {"Sc1": "1 O at 2.49 Å, 3 Cu (1 at 2.52 and 2 at 3.15 Å), 2 Ga at 3.14 Å and 8 Sc (4 at 3.28, 2 at 3.51 and 2 at 3.60 Å)", "Sc2": "1 O at 2.28 Å, 3 Ga (1 at 2.67 and 2 at 3.10 Å), 2 Cu at 3.11 Å and 8 Sc (4 at 3.15, 2 at 3.60 and 2 at 3.70 Å)", "Sc3": "2 O at 2.15 Å (180° apart), 2 Cu at 2.73 Å, 2 Ga at 2.76 Å and 8 Sc (4 at 3.05, 2 at 3.15 and 2 at 3.28 Å)", "Cu": "9 Sc (5 at 2.52 to 2.73 and 4 at 3.11 to 3.15 Å)", "Ga": "9 Sc (5 at 2.67 to 2.76 and 4 at 3.10 to 3.14 Å)", "O": "6 Sc (4 at 2.15, 1 at 2.28 and 1 at 2.49 Å) [OSc₆ octahedron, uneven bonds]"}, "shortest_distances_of_other_pairs_Å": {"Cu–Ga": 3.4}, "lowest_mixture_of_other_formulas": [{"formula": "Sc3CuO", "space_group": "R-3c", "share_of_atoms": 0.588, "formation_energy_eV_per_atom": -1.478, "structure_is_from": "our own calculations"}, {"formula": "Sc3Ga2", "space_group": "I4/mcm", "share_of_atoms": 0.294, "formation_energy_eV_per_atom": -0.643, "structure_is_from": "the Materials Project"}, {"formula": "ScCuGa", "space_group": "Imm2", "share_of_atoms": 0.076, "formation_energy_eV_per_atom": -0.561, "structure_is_from": "Alexandria"}, {"formula": "Sc2O3", "space_group": "Ia-3", "share_of_atoms": 0.042, "formation_energy_eV_per_atom": -3.857, "structure_is_from": "the Materials Project"}], "energy_above_that_mixture_meV_per_atom": 94}, "notes_on_the_results": {"notes": ["The states at the Fermi level are averaged over about 0.1 eV. Its bands overlap so little that this average may be what gives it most of them, so they and the Sommerfeld coefficient are only rough.", "The formation energy is relative to hcp Sc (ferromagnetic in r²SCAN, unlike the real metal; the moments lower that metal by about 40 meV per Sc atom), fcc Cu, α-Ga and O₂ molecules.", "No lower state came from starting with parallel spins.", "It has no gap, as the valence and conduction bands overlap, by at least 0.09 eV."]}, "run_times": {"relaxation_and_ground_state": ["The learned potential PET-MAD, first guess at the structure, which DFT may not use (14 atoms): 18 s on 4 vCPUs (AMD EPYC).", "r²SCAN single point, 4 runs (14 atoms): from 14 s (128 k-points, light settings) to 32 s (128 k-points, spin-polarised, light settings) on 4 vCPUs, summing to 99 s.", "r²SCAN single point (14 atoms, 420 k-points): 10 s on 16 vCPUs (AMD EPYC).", "r²SCAN relaxation (14 atoms, 144 k-points, 6 steps): 20 s on 16 vCPUs (Intel Xeon).", "r²SCAN single point with band energies, 2 runs (14 atoms, 200 k-points): 17 s (bands at 524 k-points) and 20 s (bands at 166 k-points) on 16 vCPUs.", "r²SCAN single point with band energies, 2 runs (14 atoms, 200 k-points): 32 s (bands at 18 k-points) and 32 s (bands at 17 k-points) on 4 vCPUs (Intel Xeon).", "Together these used 30 vCPU-minutes."]}}